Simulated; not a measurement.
{"material": "amorphous Si₀.₈Sc₀.₂O₁.₉ on GaN", "family": "amorphous insulators on GaN and silicon carbide", "design": {"channel": "GaN", "host": "Si", "guest": "Sc", "share": 0.2, "nitrogen": 0}, "what": "one cell of amorphous Si₀.₈Sc₀.₂O₁.₉", "formula": "Sc8O76Si32", "method": "Quenched from the melt with the learned potential PET-MAD, which also gave the vibrations, and relaxed with its cell in r²SCAN (our DFT code). The gap with vibrations is from one snapshot, so its difference from the gap at rest is noisy. A gap is at Γ. It passes over one filled level for every 20 anions, and up to as many empty ones that are spread over fewer than ten atoms. The optical permittivity is from r²SCAN in VASP.", "check_against_measurements": {"summary": "Barriers for holes were compared with 18 photoemission values from three groups, mostly of simple oxides on GaN. A change of insulator within one group's values was 0.63 eV off, against 1.03 eV for predicting no change, but among the metal oxides alone it was hardly better than predicting no change. Barriers for electrons failed the same check (1.6 eV off, no better than no change), and oxynitrides, the interface's own dipole and the other properties are unchecked.", "properties": {"barrier for holes": {"bar": "missed, with an error in a change of 0.63 eV, where 0.5 was allowed and predicting no change gives 1.03", "least_change_taken_as_resolved": "0.65 eV"}}, "failed": {"barrier for electrons": "an error in a change of 1.63 eV, against a bar of 0.50 and 1.60 for predicting no change"}}, "known_limit": "Against 12 measured cases on GaN and SiC, ten of this method's conduction edges were within about 0.8 eV, as often high as low. MgO's was about 3 eV too low, and that of an oxide of Al and Ti 1.5 eV too high. So a change in the barrier for electrons between insulators was no better than predicting none.", "caveats": ["By our own rule, a cell is partly crystallised if its cations' strongest Bragg peak is over half a perfect crystal's. Glassy ones have 0.15 to 0.4 of it, and some lie between.", "The hybrid's gaps of these glasses can miss those of real films by about 2 eV either way. Silica's is 9.9 eV against a measured 8.9 (Afanas'ev and Stesmans, 2000), and MgO's barriers on GaN are 2.3 eV for holes and 0.1 for electrons, against a measured 1.2 and 2.8 (Supardan and colleagues, 2019)."], "quench_ps": 13.8, "partly_crystallised": false, "density_g_cm3": 2.321, "optical_permittivity_zz": 2.319, "gap_ev": {"r2scan": 5.288, "hse06": 6.731, "dielectric_dependent_pbe0": 9.389, "dielectric_dependent_pbe0_with_vibrations": 9.476}, "cations": {"Sc": {"anions_around": 5.375, "median_bond_angstrom": 2.085}, "Si": {"anions_around": 4.0, "median_bond_angstrom": 1.624}}, "largest_force_left_ev_angstrom": 0.028, "structure_from_learned_potential": {"lattice_angstrom": [[12.052, 0.0, 0.0], [0.0, 12.052, 0.0], [0.0, 0.0, 12.052]], "sites_fractional": [["O", 0.7127, 0.0056, 0.8347], ["O", 0.4031, 0.2366, 0.7728], ["O", 0.0144, 0.1281, 0.5541], ["O", 0.8003, 0.5824, 0.101], ["O", 0.5761, 0.4094, 0.2414], ["O", 0.8036, 0.1081, 0.4697], ["O", 0.0077, 0.6759, 0.7869], ["Si", 0.6596, 0.5251, 0.5484], ["O", 0.887, 0.6805, 0.3638], ["O", 0.1379, 0.7128, 0.9694], ["O", 0.5281, 0.422, 0.7789], ["O", 0.4858, 0.9124, 0.4926], ["O", 0.3914, 0.6641, 0.1684], ["O", 0.1018, 0.0247, 0.7249], ["Si", 0.3136, 0.5395, 0.8105], ["O", 0.4273, 0.6118, 0.794], ["Si", 0.2285, 0.45, 0.4568], ["Si", 0.2005, 0.0135, 0.8159], ["O", 0.167, 0.4357, 0.3394], ["O", 0.205, 0.8914, 0.8722], ["O", 0.1904, 0.3119, 0.9641], ["Si", 0.3907, 0.3444, 0.4762], ["Si", 0.4901, 0.1415, 0.357], ["Si", 0.6411, 0.8174, 0.1548], ["Si", 0.9161, 0.1849, 0.4867], ["O", 0.8159, 0.3034, 0.1067], ["Si", 0.1843, 0.8378, 0.9936], ["O", 0.0048, 0.2243, 0.7588], ["O", 0.5234, 0.0943, 0.8698], ["Sc", 0.0107, 0.7159, 0.2681], ["Si", 0.0974, 0.0168, 0.1562], ["Si", 0.8447, 0.7081, 0.0616], ["O", 0.4038, 0.8533, 0.2779], ["O", 0.9587, 0.7411, 0.1166], ["O", 0.1714, 0.9792, 0.2622], ["O", 0.2003, 0.4637, 0.1255], ["Sc", 0.8411, 0.7002, 0.7605], ["O", 0.7303, 0.6307, 0.5061], ["O", 0.6069, 0.7035, 0.2226], ["O", 0.6468, 0.3867, 0.998], ["Si", 0.7686, 0.972, 0.7159], ["O", 0.8777, 0.0499, 0.6992], ["Sc", 0.7122, 0.5429, 0.9568], ["O", 0.1757, 0.1055, 0.9083], ["O", 0.9096, 0.2159, 0.3486], ["Sc", 0.9886, 0.3605, 0.8558], ["O", 0.9589, 0.4507, 0.6991], ["O", 0.6293, 0.9316, 0.2226], ["O", 0.92, 0.6845, 0.5955], ["Si", 0.4371, 0.1071, 0.7664], ["Si", 0.1093, 0.449, 0.2216], ["Si", 0.6414, 0.0583, 0.1808], ["Sc", 0.9487, 0.2053, 0.1561], ["O", 0.92, 0.5061, 0.4985], ["O", 0.0233, 0.5518, 0.2264], ["O", 0.2574, 0.3225, 0.5033], ["O", 0.6584, 0.601, 0.8106], ["Si", 0.5451, 0.556, 0.7545], ["O", 0.5802, 0.097, 0.449], ["O", 0.1461, 0.141, 0.1158], ["Si", 0.0004, 0.1097, 0.6912], ["Si", 0.6651, 0.3986, 0.3375], ["O", 0.748, 0.4525, 0.6244], ["O", 0.5431, 0.1344, 0.2322], ["O", 0.4624, 0.3338, 0.589], ["O", 0.1036, 0.9228, 0.0595], ["Si", 0.8633, 0.633, 0.4827], ["Sc", 0.0517, 0.5853, 0.6398], ["O", 0.9986, 0.2293, 0.9882], ["O", 0.7841, 0.4519, 0.3125], ["O", 0.9714, 0.0466, 0.1817], ["O", 0.7599, 0.8075, 0.0973], ["O", 0.4912, 0.0753, 0.6482], ["Si", 0.5172, 0.675, 0.122], ["O", 0.0203, 0.3516, 0.1939], ["Sc", 0.518, 0.4136, 0.097], ["O", 0.6123, 0.4511, 0.4493], ["Si", 0.17, 0.8725, 0.346], ["O", 0.4444, 0.2636, 0.3842], ["O", 0.1989, 0.606, 0.7816], ["Si", 0.6498, 0.0894, 0.9161], ["O", 0.7247, 0.2022, 0.9178], ["O", 0.6436, 0.0569, 0.0475], ["O", 0.676, 0.9766, 0.6145], ["O", 0.8319, 0.401, 0.9102], ["O", 0.5529, 0.5722, 0.0447], ["Si", 0.0957, 0.6249, 0.8761], ["O", 0.5577, 0.5701, 0.6218], ["O", 0.5414, 0.796, 0.0616], ["Si", 0.129, 0.1954, 0.9921], ["O", 0.1645, 0.5342, 0.536], ["Si", 0.3911, 0.9246, 0.3946], ["O", 0.2943, 0.8299, 0.0729], ["O", 0.6879, 0.2673, 0.3635], ["O", 0.8837, 0.2968, 0.552], ["O", 0.3044, 0.5007, 0.9384], ["O", 0.8264, 0.6832, 0.9289], ["Si", 0.3251, 0.7794, 0.1942], ["Si", 0.7757, 0.1695, 0.352], ["Si", 0.4286, 0.3538, 0.7168], ["Si", 0.2678, 0.4043, 0.026], ["O", 0.2676, 0.89, 0.4378], ["Sc", 0.8788, 0.4619, 0.1888], ["O", 0.0515, 0.8334, 0.382], ["O", 0.319, 0.4323, 0.7289], ["O", 0.7568, 0.1049, 0.2361], ["O", 0.3761, 0.3455, 0.0726], ["O", 0.8043, 0.8455, 0.7295], ["O", 0.3638, 0.4721, 0.4348], ["Si", 0.8764, 0.421, 0.5954], ["Si", 0.5616, 0.0113, 0.553], ["O", 0.3883, 0.0548, 0.3617], ["O", 0.2082, 0.7634, 0.2628], ["Si", 0.7586, 0.3134, 0.9839], ["O", 0.3255, 0.034, 0.7723], ["O", 0.0567, 0.5037, 0.9145]]}, "structure_after_r2scan": {"lattice_angstrom": [[12.151, -0.051, -0.181], [-0.051, 12.294, -0.268], [-0.181, -0.268, 11.857]], "sites_fractional": [["O", 0.7145, 0.0084, 0.8305], ["O", 0.4037, 0.2338, 0.7749], ["O", 0.0132, 0.1324, 0.5529], ["O", 0.8046, 0.5826, 0.1004], ["O", 0.575, 0.4041, 0.235], ["O", 0.803, 0.1148, 0.4648], ["O", 0.0105, 0.676, 0.7941], ["Si", 0.659, 0.5214, 0.5538], ["O", 0.8877, 0.6724, 0.3698], ["O", 0.1461, 0.7205, 0.9701], ["O", 0.5207, 0.4216, 0.7834], ["O", 0.4938, 0.9173, 0.4861], ["O", 0.3886, 0.6723, 0.1524], ["O", 0.1016, 0.0292, 0.7214], ["Si", 0.3064, 0.5296, 0.8113], ["O", 0.4156, 0.6037, 0.7923], ["Si", 0.2277, 0.4414, 0.4631], ["Si", 0.2018, 0.0167, 0.8131], ["O", 0.1629, 0.4306, 0.3438], ["O", 0.2027, 0.897, 0.8661], ["O", 0.1767, 0.3146, 0.9672], ["Si", 0.388, 0.3374, 0.4744], ["Si", 0.4902, 0.1407, 0.3541], ["Si", 0.643, 0.8144, 0.1537], ["Si", 0.9149, 0.1899, 0.4877], ["O", 0.8156, 0.305, 0.1098], ["Si", 0.1865, 0.847, 0.9888], ["O", 0.0138, 0.2291, 0.7609], ["O", 0.5228, 0.093, 0.8693], ["Sc", 0.0085, 0.7133, 0.2748], ["Si", 0.0957, 0.0219, 0.1558], ["Si", 0.8468, 0.7057, 0.0632], ["O", 0.4087, 0.8565, 0.2722], ["O", 0.9629, 0.7387, 0.1183], ["O", 0.1662, 0.9832, 0.2648], ["O", 0.2036, 0.4636, 0.1327], ["Sc", 0.8521, 0.7149, 0.762], ["O", 0.7301, 0.6243, 0.5139], ["O", 0.6032, 0.7077, 0.2222], ["O", 0.6501, 0.3886, 0.9959], ["Si", 0.7748, 0.9784, 0.7126], ["O", 0.8805, 0.0589, 0.7009], ["Sc", 0.7122, 0.5397, 0.9546], ["O", 0.1829, 0.1089, 0.9104], ["O", 0.9095, 0.2214, 0.349], ["Sc", 0.9936, 0.3618, 0.8636], ["O", 0.9607, 0.4516, 0.7082], ["O", 0.6309, 0.9305, 0.2194], ["O", 0.9227, 0.6816, 0.6015], ["Si", 0.436, 0.1065, 0.7645], ["Si", 0.1091, 0.4499, 0.2231], ["Si", 0.6404, 0.0531, 0.1774], ["Sc", 0.9481, 0.2076, 0.1546], ["O", 0.9158, 0.5025, 0.5057], ["O", 0.0263, 0.5521, 0.2307], ["O", 0.2562, 0.3148, 0.4993], ["O", 0.643, 0.6016, 0.8214], ["Si", 0.5348, 0.5522, 0.7577], ["O", 0.5804, 0.1042, 0.4504], ["O", 0.1449, 0.1438, 0.1192], ["Si", 0.0031, 0.1148, 0.6912], ["Si", 0.6651, 0.3966, 0.3338], ["O", 0.7481, 0.4537, 0.6321], ["O", 0.5426, 0.1269, 0.229], ["O", 0.4595, 0.3254, 0.59], ["O", 0.1037, 0.9286, 0.0547], ["Si", 0.8611, 0.6266, 0.4876], ["Sc", 0.0522, 0.58, 0.6459], ["O", 0.9954, 0.2216, 0.9874], ["O", 0.7812, 0.4534, 0.3117], ["O", 0.9711, 0.0523, 0.178], ["O", 0.7638, 0.8012, 0.1063], ["O", 0.4928, 0.0756, 0.6468], ["Si", 0.516, 0.6757, 0.1151], ["O", 0.0186, 0.3557, 0.188], ["Sc", 0.5166, 0.4131, 0.0878], ["O", 0.6135, 0.4462, 0.4493], ["Si", 0.1738, 0.8761, 0.341], ["O", 0.4429, 0.2612, 0.3777], ["O", 0.1913, 0.5932, 0.7846], ["Si", 0.6494, 0.0877, 0.9142], ["O", 0.7197, 0.2009, 0.9213], ["O", 0.6441, 0.049, 0.0427], ["O", 0.682, 0.9841, 0.6089], ["O", 0.8351, 0.394, 0.9126], ["O", 0.5512, 0.568, 0.0441], ["Si", 0.0965, 0.6249, 0.8845], ["O", 0.5547, 0.562, 0.6242], ["O", 0.5478, 0.7888, 0.0521], ["Si", 0.1261, 0.1945, 0.9938], ["O", 0.1651, 0.5229, 0.5469], ["Si", 0.3951, 0.9283, 0.3907], ["O", 0.2991, 0.845, 0.0672], ["O", 0.6896, 0.2691, 0.357], ["O", 0.8817, 0.2983, 0.5588], ["O", 0.2987, 0.4968, 0.9411], ["O", 0.8252, 0.6823, 0.9274], ["Si", 0.3268, 0.7864, 0.1846], ["Si", 0.7768, 0.1741, 0.347], ["Si", 0.424, 0.3474, 0.7187], ["Si", 0.2638, 0.4037, 0.0278], ["O", 0.2744, 0.8947, 0.4338], ["Sc", 0.878, 0.4634, 0.1907], ["O", 0.0611, 0.8323, 0.383], ["O", 0.3127, 0.4203, 0.7297], ["O", 0.7562, 0.1041, 0.2308], ["O", 0.3732, 0.3442, 0.0663], ["O", 0.8143, 0.8557, 0.724], ["O", 0.3614, 0.4639, 0.4427], ["Si", 0.8745, 0.4217, 0.6032], ["Si", 0.5663, 0.0176, 0.5502], ["O", 0.3896, 0.055, 0.3592], ["O", 0.2113, 0.772, 0.251], ["Si", 0.7587, 0.3136, 0.9844], ["O", 0.3245, 0.0349, 0.7675], ["O", 0.0548, 0.511, 0.9279]]}, "run_times": ["r²SCAN and HSE06 on the channel's crystal in our DFT code (4 atoms): 11 s on 16 vCPUs (Intel Xeon).", "melt, quench and vibrations of the glass with PET-MAD, 6 runs (116 atoms): 1,742 to 3,213 s each on 4 vCPUs (AMD EPYC, Intel Xeon).", "r²SCAN relaxation of the glass in our DFT code, 6 runs (116 atoms): 104 to 599 s each on 16 vCPUs (AMD EPYC, Intel Xeon).", "levels of the glass in our DFT code, once with HSE06 and twice with dielectric-dependent PBE0, 6 runs (116 atoms): 260 to 508 s each on 16 vCPUs (AMD EPYC, Intel Xeon).", "melt and quench of the insulator on the channel with PET-MAD, 10 runs (293 atoms): 1,412 to 2,044 s each on 16 vCPUs (AMD EPYC).", "r²SCAN relaxation of the stack in our DFT code, 10 runs (383 atoms): 265 to 794 s each on 16 vCPUs (AMD EPYC, Intel Xeon)."]}